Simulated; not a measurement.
{"formula": "GdVO4", "space_group": "I4_1/a", "property": "core-level shift in X-ray photoemission", "of": {"line": "V 2p", "reference": "vanadium, in space group 229"}, "method": {"name": "r²SCAN without spin–orbit coupling, with a core electron taken out of one atom in a supercell of 96 atoms, and the valence electrons relaxed (ΔSCF). Our own script subtracts the reference crystal's result", "program": "VASP 6.6.1, with our DFT code and pydefect 0.10.1 for a charged supercell's images", "known_error": "Our only tests on magnets were ten lines of Fe, Co, Ni, NiO, Co₃Sn₂S₂, CuBi₂O₄ and VN (to which r²SCAN gives moments), of which divalent Cu's lay 1.5 eV below the measured one, and the others from 0.7 below to 0.4 above, while in ionic oxides without moments most lines were about 1 eV too high."}, "notes": ["The hole leaves the supercell charged. The screening part includes a correction of +0.37 eV for its periodic images, with the electrons' permittivity of 4.9 to 5.4 that our DFT code gives in PBEsol+U.", "Counted from the valence band's top, as the known error's measurements of such crystals are too, a shift tells as much of that top as of the atom's charge. Counted from the Fermi level, as most spectra are, the line would lie higher by up to that top's real distance from the conduction band. The top is r²SCAN's, whose error differs between kinds of state, so a small shift between two crystals with unlike tops may be the functional's.", "The f states of Gd are treated as ordinary bands, without spin–orbit coupling or a correction for their correlation. If they lie at the valence band's top, the energy, which is counted from there, is less sure than usual.", "A positive shift is a higher binding energy than the reference's. The initial-state part is from the level's depth in the ground state, and the screening part is positive where the hole is screened less well than in the reference. Satellites, vibrations and surfaces are left out.", "The level's depth is from the crystal's own cell, and the screening part from two runs of the supercell with the same settings, with the hole and without. There the hole's atom is a species of its own, and the others may have softer PAW files.", "The reference was calculated at its measured structure.", "The remaining notes are on the crystal's structure and ground state.", "In a wide-gap oxide of Ti, V, Nb, Ta, Mo or W, the gap in r²SCAN is typically 0 to 15% below the measured edge of absorption, by our tests.", "r²SCAN can choose the wrong magnetic order, or give one to a crystal that really has none."], "values": {"binding_energy_from_the_valence_band_top_eV": 514.4, "binding_energy_shift_eV": 2.3, "initial_state_part_eV": 0.51, "screening_part_eV": 1.79, "counted_from": "the valence band's top", "reference_counted_from": "the Fermi level"}, "structure": {"origin_choice": 2, "cell": {"a": 5.071, "c": 11.372}, "sites": [["Gd", "4a", 0, 0.25, 0.125], ["V", "4b", 0, 0.25, 0.625], ["O", "16f", 0.1408, 0.0016, 0.2952]], "relaxed_in": "r²SCAN", "starting_structure": "a guess, made by putting other elements into a known structure and scaling its cell"}, "ground_state": {"method": "r²SCAN", "program": "our DFT code", "energy_above_hull_meV_per_atom": 22, "magnetic_order": "antiferromagnetic"}, "notes_on_the_results": {"notes": ["The spins were started in the crystal's antiferromagnetic order. The reference, vanadium, is calculated with no moments allowed, so any shift includes what the moments themselves do.", "The remaining notes are on the crystal's structure and ground state.", "The crystal's relaxation began in space group C2/c with 12 atoms in the primitive cell, and ended within 0.03 Å of the higher symmetry of space group I4_1/a.", "The crystal lies 22 meV per atom above another structure of this formula, a measured one (COD 1527824) in space group I4_1/amd."]}, "run_times": {"this_property": ["Our DFT code, PBEsol+U DFPT permittivity and Born charges with their ground state (12 atoms, 75 k-points, 144-point k-mesh for the field's response in a reduced basis, spin-polarised): 85 s on 16 vCPUs (AMD EPYC).", "pydefect, image-charge correction: 1 s on 4 vCPUs (AMD EPYC).", "Its runs, timed or not, include those on its reference."]}}